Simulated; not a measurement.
{"formula": "Ba3Mg4Ag2", "space_group": "C2/m", "property": "electric field gradients and quadrupole couplings", "method": {"name": "r²SCAN", "program": "dft", "known_error": "In our tests on 74 crystals, 83 quadrupole couplings of various elements lay typically 10% from the measured ones, and within 25% four times in five, though small ones can be far off."}, "notes": ["The gradients are for atoms at rest. Vzz is the tensor's principal value of largest size. A coupling is the size of eQVzz/h, for the isotope's tabulated quadrupole moment Q (Stone, IAEA, INDC(NDS)-0833, 2021). A site's number counts its element's sites in the structure's order."], "caution": "Some of these results are doubtful; see the notes after them.", "values": {"sites": {"Ba1": {"Vzz_1e21_V_per_m2": 5.61, "asymmetry": 0.54, "isotope": "137Ba", "quadrupole_coupling_size_MHz": 32.0, "highest_NQR_line_MHz": 16.8}, "Ba2": {"Vzz_1e21_V_per_m2": 2.55, "asymmetry": 0.3, "isotope": "137Ba", "quadrupole_coupling_size_MHz": 14.6, "highest_NQR_line_MHz": 7.39}, "Mg1": {"Vzz_1e21_V_per_m2": -1.14, "asymmetry": 0.74, "Vzz_axis": "along b", "isotope": "25Mg", "quadrupole_coupling_size_MHz": 5.51, "highest_NQR_line_MHz": 1.52}, "Mg2": {"Vzz_1e21_V_per_m2": 0.98, "asymmetry": 0.64, "Vzz_axis": "at 88° to its shortest bond (to Ag)", "isotope": "25Mg", "quadrupole_coupling_size_MHz": 4.69, "highest_NQR_line_MHz": 1.32}, "Ag": {"Vzz_1e21_V_per_m2": 5.8, "asymmetry": 0.73}}}, "structure": {"cell": {"a": 11.9, "b": 5.351, "c": 9.763, "beta": 101.74}, "sites": [["Ba", "2a", 0, 0, 0], ["Ba", "4i", 0.3859, 0, 0.3041], ["Mg", "4i", 0.1218, 0, 0.4284], ["Mg", "4i", 0.2864, 0, 0.917], ["Ag", "4i", 0.3201, 0, 0.6477]], "relaxed_in": "r²SCAN", "starting_structure": "a calculated one from the Alexandria database"}, "ground_state": {"method": "r²SCAN", "program": "dft", "energy_above_hull_meV_per_atom": 84, "magnetic_order": "none"}, "notes_on_the_results": {"notes": ["At Ba1, Ba2 and Ag, a coarser mesh of k-points may change the gradient by up to a quarter, or by 0.04 × 10²¹ V/m² where it is small."]}, "run_times": {"this_property": ["r²SCAN single point with electric field gradients, 2 runs (9 atoms): 17 s (675 k-points) and 33 s (1,470 k-points) on 16 vCPUs (AMD EPYC)."]}}